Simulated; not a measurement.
{"formula": "Y5PtBi2", "space_group": "Pnma", "property": "magnetic moments under pressure", "method": {"name": "r²SCAN+rVV10, from cells of slightly less and more volume with the shape and atoms relaxed, at 0 K", "program": "dft", "known_error": "In our tests of r²SCAN on three strongly magnetic metals, the net moment's fall with pressure was within 12% of the measured one in two of them, but three times too small in YFe₂, and in 29 crystals whose d ln m/d ln V was 1 or more, another meta-GGA found no magnetic order in half, and typically differed by a factor of two in the rest."}, "notes": ["The values leave out spin–orbit coupling."], "caution": "The crystal's structure or ground state is in some doubt; see the notes after the results.", "structure": {"cell": {"a": 12.409, "b": 8.947, "c": 8.076}, "sites": [["Y", "4c", -0.0008, 0.25, 0.0493], ["Y", "4c", 0.2091, 0.25, 0.3342], ["Y", "4c", 0.3074, 0.25, 0.8671], ["Y", "8d", 0.0692, 0.0444, 0.6781], ["Pt", "4c", 0.4888, 0.25, 0.0781], ["Bi", "8d", 0.1734, 0.5077, 0.0625]], "relaxed_in": "r²SCAN+rVV10", "starting_structure": "a calculated one from the Materials Cloud three-dimensional crystals database, as copied in the data set Massive Atomic Diversity"}, "values": {"log_moment_slope_with_log_volume": 1.62, "hydrostatic_bulk_modulus_GPa": 63.2}, "ground_state": {"method": "r²SCAN+rVV10", "program": "dft", "energy_above_hull_meV_per_atom": 0, "magnetic_order": "ferromagnetic", "kind_of_order_is_decided_in_this_method": false}, "notes_on_the_results": {"notes": ["With 2% less and more volume (steps of 0.02 in ln V), and the shape and atoms relaxed, in the same magnetic order, the pressure changes by +1.32 and −1.21 GPa, which is a bulk modulus of 63.2 GPa. Each 1% of volume changes a by 0.45%, b by 0.18% and c by 0.36%.", "The integral of the spin density's size, which is 0.18 μB per atom, changes by −3.55% when squeezed and by +2.94% when stretched, so d ln m/d ln V is 1.62. The net moment changes by −0.048 and +0.042 μB per formula unit.", "The remaining notes are on the crystal's structure and ground state.", "The magnetic order is undecided, since a rougher run with opposed spins, which are slight within the atomic spheres, ended near or below parallel spins and wasn't followed up. DFT often gives a metal weak moments that the real one lacks, so this one's may not be real."]}, "run_times": {"this_property": ["r²SCAN+rVV10 relaxation in a fixed cell, 6 runs (32 atoms, 96 k-points, spin-polarised): from 90 s (1 step) to 6.2 min (4 steps) on 16 vCPUs, summing to 25 min."]}}